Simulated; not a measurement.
{"formula": "BaCuSF", "space_group": "P4/nmm", "property": "surface energy and band edges", "of": {"face": "(1 0 0)", "termination": "BaCuSF, with BaCuSF at 2.05 Å beneath it as cut"}, "method": {"name": "r²SCAN on a slab, with HSE06 for the band edges that are marked so", "program": "dft", "known_error": "In our tests on ten faces, ionisation energies were on average 0.4 eV off in HSE06 and 0.8 in r²SCAN, and up to 1.1 and 1.7 too low (MgO), and seven faces' affinities 0.3 and 0.4 eV off on average, and up to 0.9 and 1.2; the surface energy is untested."}, "notes": ["The band edges are the crystal's own, and leave out the face's states in the gap.", "The cut breaks 10.8 Ba–S (3.31 Å), 5.4 Ba–F (2.61 Å) and 5.4 Cu–S (2.42 Å) bonds per nm², besides 5.4 Cu–Cu (2.89 Å) contacts, for the two new faces together.", "The slab is bare and stoichiometric. A learned potential (PET-OMat) chose its cut and starting positions, from which r²SCAN relaxed it, with its middle held. A reconstruction may have been missed.", "The remaining notes are on the crystal's structure and ground state.", "r²SCAN puts Cu's and Ag's filled d levels too high, so such a compound's gap is typically 0.6 to 1.1 eV too narrow, and can close."], "caution": "Some of these results are doubtful; see the notes after them.", "structure": {"origin_choice": 2, "cell": {"a": 4.092, "c": 9.071}, "sites": [["Ba", "2c", 0.25, 0.25, 0.3209], ["Cu", "2a", 0.75, 0.25, 0], ["S", "2c", 0.25, 0.25, 0.8568], ["F", "2b", 0.75, 0.25, 0.5]], "relaxed_in": "r²SCAN", "starting_structure": "a calculated one from the Materials Project", "slab": {"atoms": 40, "thickness_A": 20.5, "surface_cell": {"a": 4.09, "b": 9.07, "gamma": 90.0}}}, "values": {"surface_energy_J_per_m2": 0.51, "ionisation_energy_eV": 3.08, "electron_affinity_eV": 1.22, "ionisation_energy_hse06_eV": 3.68, "electron_affinity_hse06_eV": 0.92, "gap_at_face_eV": 1.64, "empty_surface_states_below_conduction_bottom_eV": 0.22, "tensile_surface_stress_averaged_over_directions_N_per_m": -0.4, "outer_atoms_move_out_from_slab_middle_A": {"Ba": -0.01, "Cu": -0.69, "S": -0.04, "F": 0.33}}, "ground_state": {"method": "r²SCAN", "program": "dft", "energy_above_hull_meV_per_atom": 0, "magnetic_order": "none"}, "notes_on_the_results": {"notes": ["The lowest of the face's empty states lies only 1.44 eV under the vacuum level, and so may reach well outside the face."]}, "run_times": {"this_property": ["The learned potential PET-OMat, first guess at the structure, which DFT may not use (8 atoms): 13 s on 4 vCPUs (Intel Xeon).", "The learned potential PET-OMat, screening and relaxations of candidate slabs, 3 runs (at most 128 atoms): from 31 s (1 face) to 3.8 min (12 faces) on 16 vCPUs, summing to 5.0 min.", "r²SCAN relaxation in a fixed cell, 6 runs (8 k-points, cell with vacuum): from 16 s (24 atoms, 5 steps) to 39 s (48 atoms, 4 steps) on 16 vCPUs (AMD EPYC), summing to 2.9 min.", "r²SCAN single point, 9 runs: from 4 s (8 atoms, 90 k-points) to 30 s (24 atoms, 15 k-points, cell with vacuum) on 4 vCPUs (AMD EPYC), summing to 2.6 min.", "r²SCAN single point, 3 runs (cell with vacuum): from 16 s (40 atoms, 15 k-points) to 26 s (48 atoms, 10 k-points) on 16 vCPUs (AMD EPYC), summing to 59 s.", "r²SCAN single point with band energies, 3 runs (bands at 21 k-points, cell with vacuum): from 38 s to 53 s (both of those: 40 atoms, 15 k-points) on 16 vCPUs (AMD EPYC), summing to 2.4 min.", "r²SCAN single point with band energies, 2 runs (8 atoms, bands at 1 k-point): 4 s (64 k-points) and 6 s (75 k-points) on 4 vCPUs (AMD EPYC).", "HSE06 single point (8 atoms, 64 k-points): 9 s on 16 vCPUs (AMD EPYC).", "HSE06 single point, 3 runs (cell with vacuum): from 3.1 min (24 atoms, 6 k-points) to 4.2 min (32 atoms, 3 k-points) on 16 vCPUs (AMD EPYC), summing to 11 min.", "Together these used 6.3 vCPU-hours.", "These runs were for 3 cuts of its faces together."]}}